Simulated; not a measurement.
{"formula": "Ba2GeS4", "space_group": "Pnma", "property": "surface energy and band edges", "of": {"face": "(0 1 0)", "termination": "S, with Ba2GeS2 at 1.80 Å beneath it as cut"}, "method": {"name": "r²SCAN+rVV10 on a slab, with HSE06 for the band edges that are marked so", "program": "dft", "known_error": "In our tests on ten faces, ionisation energies were on average 0.4 eV off in HSE06 and 0.8 in r²SCAN, and up to 1.1 and 1.7 too low (MgO), and seven faces' affinities 0.3 and 0.4 eV off on average, and up to 0.9 and 1.2; the surface energy is untested."}, "notes": ["The band edges are the crystal's own, and leave out the face's states in the gap.", "The cut isn't flat, but goes round some atoms.", "The cut breaks 18.2 Ba–S (3.21 to 3.55 Å) bonds per nm², for the two new faces together.", "The slab is bare and stoichiometric. A learned potential (PET-OMat) chose its cut and starting positions, from which r²SCAN+rVV10 relaxed it, with its middle held. A reconstruction may have been missed.", "The remaining notes are on the crystal's structure and ground state.", "A real form can lie above another if it is made at high pressure or temperature. DFT can also misrank two forms, as r²SCAN puts rutile above anatase, and hcp Co above bcc.", "The gap in r²SCAN+rVV10 is typically 20 to 30% too narrow, by our tests."], "values": {"surface_energy_J_per_m2": 0.48, "ionisation_energy_eV": 5.93, "electron_affinity_eV": 3.2, "ionisation_energy_hse06_eV": 6.28, "electron_affinity_hse06_eV": 2.92, "gap_at_face_eV": 2.57, "filled_surface_states_above_valence_top_eV": 0.16, "tensile_surface_stress_averaged_over_directions_N_per_m": 0.0, "outer_atoms_move_out_from_slab_middle_A": {"S": -0.11}}, "structure": {"cell": {"a": 8.963, "b": 6.831, "c": 12.279}, "sites": [["Ba", "4c", 0.0186, 0.25, 0.1704], ["Ba", "4c", 0.3738, 0.25, 0.9179], ["Ge", "4c", 0.2725, 0.25, 0.5754], ["S", "4c", 0.0161, 0.25, 0.9048], ["S", "4c", 0.1877, 0.25, 0.4062], ["S", "8d", 0.1743, 0.5131, 0.6471]], "relaxed_in": "r²SCAN+rVV10", "starting_structure": "a measured one from the Crystallography Open Database", "slab": {"atoms": 84, "thickness_A": 20.5, "surface_cell": {"a": 8.96, "b": 12.28, "gamma": 90.0}}}, "ground_state": {"method": "r²SCAN+rVV10", "program": "dft", "energy_above_hull_meV_per_atom": 15, "magnetic_order": "none"}, "notes_on_the_results": {"notes": ["The remaining notes are on the crystal's structure and ground state.", "The crystal lies 15 meV per atom above another structure of this formula, one built by analogy with a form of Sr₂GeS₄, in space group P2_1/m."]}, "run_times": {"this_property": ["The learned potential PET-OMat, first guess at the structure, which DFT may not use (28 atoms): 8 s on 4 vCPUs (Intel Xeon).", "The learned potential PET-OMat, screening and relaxations of candidate slabs, 4 runs: from 2.2 min (at most 128 atoms, 1 face) to 11 min (at most 128 atoms, 12 faces) on 16 vCPUs, summing to 19 min.", "r²SCAN+rVV10 relaxation in a fixed cell, 6 runs (cell with vacuum): from 28 s (28 atoms, 6 k-points, 5 steps) to 91 s (84 atoms, 6 k-points, 7 steps) on 16 vCPUs (AMD EPYC), summing to 5.6 min.", "r²SCAN+rVV10 single point, 5 runs (28 atoms): from 27 s (18 k-points) to 52 s (9 k-points, cell with vacuum) on 4 vCPUs (AMD EPYC), summing to 2.8 min.", "r²SCAN+rVV10 single point, 7 runs (cell with vacuum): from 18 s (56 atoms, 2 k-points) to 56 s (84 atoms, 6 k-points) on 16 vCPUs (AMD EPYC), summing to 3.8 min.", "r²SCAN+rVV10 single point with band energies, 3 runs (cell with vacuum): from 1.8 min (84 atoms, 6 k-points, bands at 14 k-points) to 2.1 min (56 atoms, 9 k-points, bands at 16 k-points) on 16 vCPUs, summing to 5.9 min.", "r²SCAN+rVV10 single point with band energies, 2 runs (28 atoms, bands at 1 k-point): 22 s (12 k-points) and 31 s (18 k-points) on 4 vCPUs (AMD EPYC).", "HSE06 single point with band energies (28 atoms, 18 k-points, bands at 1 k-point): 38 s on 32 vCPUs (AMD EPYC).", "HSE06 single point, 2 runs (cell with vacuum): 9.3 min (28 atoms, 4 k-points) and 24 min (56 atoms, 2 k-points) on 16 vCPUs (AMD EPYC).", "HSE06 single point (56 atoms, 2 k-points, cell with vacuum): 17 min on 32 vCPUs (AMD EPYC).", "Together these used 28 vCPU-hours.", "These runs were for 3 cuts of its faces together."]}}